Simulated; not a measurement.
{"formula": "Ta3MoGa2C2", "space_group": "P3m1", "property": "plasma frequency and Fermi velocity", "method": {"name": "r²SCAN", "program": "The DFT code and BoltzTraP2 26.3.1", "known_error": "In our tests on 28 metals, its plasma frequencies missed the measured ones by 13% in the median and were mostly too high, most of all in the magnets Fe and FeSn, at 1.7 and 2.6 times the measured."}, "notes": ["BoltzTraP2 interpolated the bands from 181 irreducible k-points. The sums over the Fermi surface are at 300 K, without spin–orbit coupling. The plasma frequency is Drude's, unscreened. All electrons are taken to have one mean free path λ, which isn't calculated. Correlations that make electrons heavier are left out."], "structure": {"cell": {"a": 3.112, "c": 13.3}, "sites": [["Ta", "1a", 0, 0, 0], ["Ta", "1a", 0, 0, 0.3227], ["Ta", "1b", "1/3", "2/3", 0.5072], ["Mo", "1b", "1/3", "2/3", 0.8236], ["Ga", "1a", 0, 0, 0.6692], ["Ga", "1b", "1/3", "2/3", 0.1615], ["C", "1c", "2/3", "1/3", 0.415], ["C", "1c", "2/3", "1/3", 0.9081]], "relaxed_in": "r²SCAN", "starting_structure": "a calculated one from the Open Quantum Materials Database"}, "values": {"plasma_frequency_eV": 4.52, "rms_fermi_velocity_1e5_m_per_s": 5.35, "resistivity_times_mean_free_path_1e-16_ohm_m2": 14.3, "lowest_plasma_frequency_eV": 2.25, "highest_plasma_frequency_eV": 5.31, "resistivity_times_mean_free_path_along_best_axis_1e-16_ohm_m2": 10.7, "resistivity_times_mean_free_path_along_worst_axis_1e-16_ohm_m2": 42.6}, "ground_state": {"method": "r²SCAN", "program": "dft", "energy_above_hull_meV_per_atom": 63, "magnetic_order": "none"}, "notes_on_the_results": {"notes": ["The plasma frequency is 5.31 eV in the ab plane and 2.25 along c, with a root mean square of 4.52. On their own k-mesh, these sums have 0.38 states per eV and atom at the Fermi level.", "The resistivity times λ is 10.7 × 10⁻¹⁶ Ω m² in the ab plane and 42.6 along c, with a harmonic mean of 14.3."]}, "run_times": {"this_property": ["r²SCAN single point with band energies, 2 runs (8 atoms, 441 k-points): 23 s (bands at 100 k-points) and 31 s (bands at 181 k-points) on 4 vCPUs.", "r²SCAN single point with band energies (8 atoms, 441 k-points, bands at 320 k-points): 13 s on 16 vCPUs (AMD EPYC).", "BoltzTraP2, band interpolation and Boltzmann transport, 2 runs (8 atoms, 4 bands): 6 s (181 irreducible k-points) and 7 s (100 irreducible k-points) on 4 vCPUs (AMD EPYC).", "Together these used 7.9 vCPU-minutes."]}}